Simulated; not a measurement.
{"guest": "Pt", "face": "Nb(110)", "about": "Pt in place of Nb, from the face inwards. That bears on whether it gathers at the face of a growing film of Nb, or is buried in it.", "method": "Plane-wave PAW DFT in VASP 6.6.1, with its usual datasets at 450 eV. rev-vdW-DF2 made the structures, from the proposals of the learned potential PET-MAD. RPBE, BEEF-vdW and r²SCAN+rVV10 are single points on those, with all lengths scaled to each one's own lattice. The face is an ideal one, in a small cell with no other defect, and energies are electronic unless they say otherwise. The slab is Nb48, 11.6 Å thick with its lowest 16 atoms held, in a cell of 0.61 nm² by 25.1 Å. Its k-mesh is 3×3 for structures and 4×4 shifted for energies, which are extrapolated from a Gaussian smearing of 0.2 eV, and have a dipole correction. The slab's runs have no spin, and each state was tested for a magnet from one start in rev-vdW-DF2. Against rev-vdW-DF2's, lengths are +1.2% in RPBE, +0.8% in BEEF-vdW, +0.1% in r²SCAN+rVV10. The guest is counted from solid Pt, and the atom that it replaces from solid Nb.", "search": "One Nb atom was replaced in each of 3 of its planes. At each site, PET-MAD relaxed 32 starts up to 1.5 Å off the site, and DFT the lowest one or two that stayed within 2.4 Å of it and left the other atoms on theirs. Any structure in which whole planes of the film had slid was set aside, even if lower, since these values are for the unfaulted film. The guest may be lower between the atoms, on top of the face, or where a neighbour has filled the site, none of which is sought here, and nor is any barrier.", "known_errors": ["Our check against measurements, mostly quoted ones, had only lone atoms in pure metals, with no halogen and only two on a lattice site. It added the interstitials' zero-point energies. For the deepest H's energy against the enthalpy of solution in the bulk, in 14 cases (H), rev-vdW-DF2 was off by a mean 0.11 eV (24% of their mean size), and by 21% in the changes between them, which met our mark. The first figure is 42% in RPBE, 52% in BEEF-vdW and 23% in r²SCAN+rVV10. For the face's state against the deepest, beside the enthalpy of segregation, in 15 cases (C, S, Si and H), rev-vdW-DF2 was off by a mean 0.29 eV (23% of their mean size), and by 56% in the changes between them, which missed our mark. The first figure is 25% in RPBE, 25% in BEEF-vdW and 30% in r²SCAN+rVV10. Those on a lattice site were off by 0.70 eV (50%) and 0.75 eV (79%), against measurements that we had marked beforehand as weak.", "In random samples, the differences between a case's states and tops moved by a mean 0.01 eV (1% of their mean size) and at most 0.10 eV, in 174 cases, with two more k-points each way in rev-vdW-DF2. Lone atoms' formation energies then moved by a mean 0.01 eV (1% of their mean size) and at most 0.14 eV, in 171 cases. The Bader charges' grid wasn't tested.", "Our DFT code, a second code with its own datasets, differed on the energies between states and tops by a mean 0.02 eV (1% of their mean size) and at most 0.14 eV, in 122 cases, and in r²SCAN+rVV10 by a mean 0.02 eV (1% of their mean size) and at most 0.15 eV, in 122 cases. It didn't repeat the formation energies.", "On lattice sites, a larger slab moved those differences in rev-vdW-DF2 by a mean 0.11 eV (13% of their mean size) and at most 0.53 eV, in 18 cases, and the formation energies by a mean 0.09 eV (5% of their mean size) and at most 0.59 eV, in 20 cases.", "Between the atoms, a larger slab moved those differences in rev-vdW-DF2 by a mean 0.08 eV (4% of their mean size) and at most 0.37 eV, in 9 cases, and the formation energies by a mean 0.05 eV (4% of their mean size) and at most 0.20 eV, in 9 cases.", "With three times the starts, on the same potential, 1 of 119 states and 1 of 15 tops were new or over 0.05 eV lower."], "sites": [{"site_under_the_outermost_atoms_Å": 0.0, "the_guest_lies": "in the site", "formation_energy_eV": {"rev-vdW-DF2": -1.76, "RPBE": -1.83, "BEEF-vdW": -1.77, "r²SCAN+rVV10": -1.92, "range": "0.16 eV, 9% of their mean size", "signs": "agree"}, "energy_over_that_at_4.6_Å_eV": {"rev-vdW-DF2": 0.16, "RPBE": 0.02, "BEEF-vdW": 0.0, "r²SCAN+rVV10": 0.19, "range": "0.19 eV, of values near zero", "signs": "too near zero to tell"}, "in_rev-vdW-DF2": {"move_off_the_site_Å": 0.14, "height_over_the_clean_face's_outermost_atoms_Å": -0.14, "nearest_neighbours_Å": {"Nb": [2.69, 2.69, 2.88, 2.88, 2.88, 2.88, 3.15, 3.16, 3.24, 3.24]}, "bader_charge_e": -1.45, "largest_move_of_a_film_atom_Å": 0.07, "it_and_its_neighbours_Å": "Pt 0.00 0.00 -0.14; Nb 1.36 -0.96 -2.25; Nb -1.36 0.96 -2.25; Nb 2.71 0.98 -0.01; Nb 0.02 2.88 -0.01; Nb -2.71 -0.98 -0.02; Nb -0.02 -2.88 -0.01; Nb 1.36 1.93 -2.23; Nb -1.37 -1.93 -2.23; Nb -2.64 1.87 -0.01; Nb 2.64 -1.87 -0.01"}}, {"site_under_the_outermost_atoms_Å": 2.2, "the_guest_lies": "in the site", "formation_energy_eV": {"rev-vdW-DF2": -1.32, "RPBE": -1.28, "BEEF-vdW": -1.19, "r²SCAN+rVV10": -1.5, "range": "0.31 eV, 23% of their mean size", "signs": "agree"}, "energy_over_that_at_4.6_Å_eV": {"rev-vdW-DF2": 0.6, "RPBE": 0.57, "BEEF-vdW": 0.58, "r²SCAN+rVV10": 0.61, "range": "0.04 eV, 7% of their mean size", "signs": "agree"}, "in_rev-vdW-DF2": {"move_off_the_site_Å": 0.04, "height_over_the_clean_face's_outermost_atoms_Å": -2.29, "nearest_neighbours_Å": {"Nb": [2.81, 2.81, 2.85, 2.85, 2.85, 2.85, 2.86, 2.86, 3.2, 3.2, 3.24, 3.24, 3.25, 3.25]}, "bader_charge_e": -1.59, "largest_move_of_a_film_atom_Å": 0.07, "it_and_its_neighbours_Å": "Pt 0.00 0.00 -2.29; Nb 1.33 -0.94 0.01; Nb -1.33 0.94 0.01; Nb -0.01 2.85 -2.26; Nb -2.69 -0.94 -2.26; Nb 2.69 0.94 -2.26; Nb 0.01 -2.85 -2.26; Nb -1.35 0.96 -4.61; Nb 1.35 -0.96 -4.61; Nb 1.31 1.85 -0.04; Nb -1.31 -1.86 -0.04; Nb -1.33 -1.88 -4.57; Nb 1.33 1.88 -4.57; Nb -2.65 1.88 -2.27; Nb 2.66 -1.88 -2.27"}}, {"site_under_the_outermost_atoms_Å": 4.6, "the_guest_lies": "in the site", "formation_energy_eV": {"rev-vdW-DF2": -1.92, "RPBE": -1.85, "BEEF-vdW": -1.77, "r²SCAN+rVV10": -2.11, "range": "0.34 eV, 18% of their mean size", "signs": "agree"}, "in_rev-vdW-DF2": {"move_off_the_site_Å": 0.02, "height_over_the_clean_face's_outermost_atoms_Å": -4.59, "nearest_neighbours_Å": {"Nb": [2.84, 2.84, 2.85, 2.85, 2.85, 2.85, 2.85, 2.85, 3.26, 3.26, 3.26, 3.26, 3.27, 3.27]}, "bader_charge_e": -1.66, "largest_move_of_a_film_atom_Å": 0.05, "it_and_its_neighbours_Å": "Pt 0.00 0.00 -4.59; Nb 1.34 -0.94 -6.91; Nb -1.33 0.95 -6.91; Nb -1.34 0.95 -2.27; Nb -2.69 -0.94 -4.60; Nb 0.01 -2.85 -4.60; Nb -0.01 2.85 -4.60; Nb 2.69 0.94 -4.60; Nb 1.35 -0.95 -2.27; Nb -2.66 1.88 -4.60; Nb 2.66 -1.88 -4.60; Nb 1.34 1.89 -2.29; Nb -1.34 -1.89 -2.29; Nb -1.34 -1.89 -6.90; Nb 1.34 1.90 -6.90"}}], "run_times": ["rev-vdW-DF2 single points on a crystal at several volumes in VASP, 2 runs (1 atoms): 353 to 382 s each on 16 vCPUs (AMD EPYC, Intel Xeon).", "RPBE single points on a crystal at several volumes in VASP, 2 runs (1 atoms): 21 to 25 s each on 16 vCPUs (AMD EPYC, Intel Xeon).", "BEEF-vdW single points on a crystal at several volumes in VASP, 2 runs (1 atoms): 380 to 467 s each on 16 vCPUs (AMD EPYC).", "r²SCAN+rVV10 single points on a crystal at several volumes in VASP, 2 runs (1 atoms): 96 to 132 s each on 16 vCPUs (AMD EPYC).", "a search with the learned potential PET-MAD, 4 runs (48 atoms): 44 to 98 s each on 16 vCPUs (AMD EPYC).", "rev-vdW-DF2 relaxation of a slab in VASP, with the learned potential PET-MAD choosing the steps, 5 runs (48 atoms): 1,000 to 1,912 s each on 16 vCPUs (AMD EPYC, Intel Xeon).", "rev-vdW-DF2 single point on a slab in VASP, with Bader's charges by critic2, 4 runs (48 atoms): 750 to 1,199 s each on 16 vCPUs (AMD EPYC, Intel Xeon).", "RPBE, BEEF-vdW and r²SCAN+rVV10 single points on a slab in VASP, 4 runs (48 atoms): 3,717 to 4,770 s each on 16 vCPUs (AMD EPYC, Intel Xeon).", "rev-vdW-DF2 test for spin in VASP, 4 runs (48 atoms): 1,740 to 2,523 s each on 16 vCPUs (AMD EPYC, Intel Xeon)."]}